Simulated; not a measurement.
{"formula": "CoGaTeO6", "space_group": "P4_2nm", "property": "electronic permittivity and Born charges", "method": {"name": "HSE06 perturbation theory, with the ions held, on the structure from r²SCAN+U (U = 2.3 eV on Co)", "program": "dft", "known_error": "In our tests of HSE06 on 19 crystals without moments, the electronic permittivity was typically 2% from the measured one, and at worst 35% too low."}, "notes": ["The indices and the reflectance, at normal incidence, hold well below the gap and above the vibrations, and the polarisability is by Clausius and Mossotti's relation. A single permittivity is a mean over directions, and the single index and the reflectance follow from the mean electronic permittivity. The principal indices are listed lowest first, and the birefringence is their spread.", "Tensors have x along a and y in the plane of a and b, and a Born tensor is that of the atom at its site's listed position, with a row for each direction of the field. An element's sites are numbered in the structure's order.", "The structure's stability wasn't tested in HSE06.", "The values leave out spin–orbit coupling.", "The remaining notes are on the crystal's structure and ground state.", "In a compound of low-spin Fe, Co or Ni without moments, the gap in r²SCAN+U can be too wide as well as too narrow."], "values": {"electronic_permittivity": 4.72, "refractive_index": 2.17, "principal_refractive_indices": [2.117, 2.117, 2.282], "birefringence": 0.165, "reflectance_below_the_gap": 0.137, "electronic_polarisability_Å3_per_formula_unit": 11.9, "electronic_permittivity_tensor": [[4.48, 0, 0], [0, 4.48, 0], [0, 0, 5.21]], "born_charges_e": [{"site": "Co", "mean": 2.75, "tensor": [[2.61, -0.73, 0], [-0.73, 2.61, 0], [0, 0, 3.05]]}, {"site": "Ga", "mean": 3.56, "tensor": [[3.47, -0.46, 0], [-0.46, 3.47, 0], [0, 0, 3.75]]}, {"site": "Te", "mean": 5.63, "tensor": [[5.55, -0.83, 0], [-0.83, 5.55, 0], [0, 0, 5.78]]}, {"site": "O1", "mean": -1.9, "tensor": [[-1.68, -0.54, 0.14], [-0.54, -1.68, 0.14], [0.2, 0.2, -2.33]]}, {"site": "O2", "mean": -2.06, "tensor": [[-2.05, -0.89, -0.14], [-0.89, -2.05, -0.14], [-0.37, -0.37, -2.08]]}, {"site": "O3", "mean": -2.02, "tensor": [[-2.09, -0.95, 0.24], [-0.95, -2.09, 0.24], [0.08, 0.08, -1.88]]}]}, "structure": {"cell": {"a": 4.493, "c": 8.894}, "sites": [["Co", "2a", 0, 0, 0], ["Ga", "2a", 0, 0, 0.3315], ["Te", "2a", 0, 0, 0.6656], ["O", "4c", 0.1907, 0.1907, 0.8341], ["O", "4c", 0.1948, 0.1948, 0.1637], ["O", "4c", 0.1977, 0.1977, 0.5017]], "relaxed_in": "r²SCAN+U (U = 2.3 eV on Co)", "starting_structure": "a guess, made by putting other elements into another crystal's structure, and relaxing or resizing it with learned potentials"}, "ground_state": {"method": "r²SCAN+U", "program": "dft", "energy_above_hull_meV_per_atom": 1, "magnetic_order": "none"}, "run_times": {"this_property": ["HSE06 single point (18 atoms, 32 k-points): 24 s on 16 vCPUs (AMD EPYC).", "HSE06 DFPT permittivity and Born charges with their ground state (18 atoms, 32 k-points, further k-points of its own for the field's response): 83 s on 16 vCPUs (AMD EPYC).", "Together these used 29 vCPU-minutes."]}}